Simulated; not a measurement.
{"formula": "As2Se3", "space_group": "C2/m", "property": "a dopant's or impurity's charge states, levels and formation energy", "of": {"defect": "Hf on As's site", "site": ["As", "4i", 0.2954, 0, 0.8623]}, "series": ["Guests on As's site in As2Se3 (C2/m)", "Hf on As's site in different crystals"], "results": {"r²SCAN+rVV10": {"method": {"name": "r²SCAN+rVV10 supercell at one k-point, searched from several starting structures in PBEsol, corrected for its size, and set against HSE06's band edges, with the energies of the states that are stable or nearly so from a larger supercell of 100 atoms at four k-points", "program": "VASP 6.6.1 for the supercells and the alignment of the band edges, and our DFT code for the host's permittivities, gap in HSE06 and competing phases, with our own scripts for the search, the relaxations and the size correction", "known_error": "As it's run here, against 33 measured levels of 4d and 5d metals on a site (21 in Si or Ge), this method was 0.18 eV off on average, or 14% of the gap (35% at worst), and mostly too high, where guessing mid-gap is 26% off. Any that it didn't find in the gap (5) count as at its edge. That passed our mark. As it's run here, 16 levels of single donors were 0.12 eV from measured ones on average, or 39% of their mean depth. It gave no value for 4 more, which may be the harder ones. For impurities of all sorts it missed our pass mark in Ge, since it lacked over a fifth of the levels and it often mistook the change from one guest to another: 29 levels were 24% of the gap off on average, and mostly too high. The tests of the method as it's run here weren't blind: the calculation, and our rules for which values count, were refined after results on those cases had been seen, though nothing was fitted to them. With earlier builds and no larger supercell, a blind test missed our pass mark on 20 donors, whose depths were 0.15 eV from measured ones on average (75% of the mean depth). Formation energies were checked only for 8 interstitial 3d metals in Si, and were 0.43 eV (16%) from measured ones on average, and mostly too low.", "formation_energies": "They are VASP's, all raised by 0.03 eV, which is our DFT code's difference from it on single points at a charge of +1, each with its own elements. That is because VASP's PAW files here are lighter."}, "values": {"host_band_gap_in_HSE06_eV": 1.06, "stable_charges": [1, -1], "transition_levels": [{"charges": "+1/-1", "above_valence_band_eV": 0.8, "below_conduction_band_eV": 0.26}], "formation_energy_with_fermi_level_at_valence_band_top_eV": {"+1": -0.15, "-1": 1.44}, "formation_energy_with_fermi_level_in_mid_gap_eV": 0.38, "growth_for_these_energies": {"favours_the_defect": "most", "chemical_potentials_from_elements_at_0_K_eV": {"Hf": -4.22, "As": 0.0}, "in_equilibrium_with": ["elemental As", "solid HfSe₂ from the Materials Project"]}}, "bader_charges": {"method": "Bader's partition of r²SCAN+rVV10's density in our DFT code, on VASP's structures and spins, in units of e. They are usually much smaller than formal charges.", "by_the_cell's_charge": {"+1": {"guest": 2.06, "atom_that_it_replaces": 0.66, "nearest_neighbours": [{"element": "Se", "count": 6, "mean_charge": -0.6, "in_the_perfect_crystal": -0.4}]}, "−1": {"guest": 2.01, "atom_that_it_replaces": 0.66, "nearest_neighbours": [{"element": "Se", "count": 6, "mean_charge": -0.64, "in_the_perfect_crystal": -0.4}]}}}, "second_code": {"method": "Our DFT code repeated the stable states in r²SCAN+rVV10 as single points on VASP's structures and spins, with its own PAW files and its own energies of the elements. It then searched each for a lower electronic state, with the spin free and the atoms held. The structures, the band edges, any change in a larger supercell and any hydrogen-like estimate are taken from the first calculation, so those aren't checked.", "levels_above_valence_band": {"(+1/−1)": {"VASP_eV": 0.8, "dft_eV": 0.8, "difference_as_percent_of_the_gap": 0.1}}, "formation_energy_from_the_elements_in_mid_gap": {"VASP_eV": -3.87, "dft_eV": -3.85, "difference_as_percent": 0.7}, "search_by_charge": {"+1": "It found no state more than 0.05 eV lower.", "−1": "It found no state more than 0.05 eV lower."}}}, "HSE06": {"method": {"name": "HSE06 supercell at one k-point, with the atoms relaxed from where r²SCAN+rVV10 left them after a search in PBEsol, and corrected for its size, with r²SCAN+rVV10's changes of energy in a larger supercell of 100 atoms at four k-points", "program": "Our DFT code, after the semilocal runs in VASP 6.6.1, with our own scripts for the search, the relaxations and the size correction", "known_error": "As it's run here, against 33 measured levels of 4d and 5d metals on a site (21 in Si or Ge), this method was 0.12 eV off on average, or 10% of the gap (32% at worst), and mostly too high, where guessing mid-gap is 26% off. Any that it didn't find in the gap (6) count as at its edge. That passed our mark. As it's run here, 19 levels of single donors were 0.10 eV from measured ones on average, or 32% of their mean depth. It gave no value for 1 more, which may be the harder ones. For impurities of all sorts it missed our pass mark in Ge, since it lacked over a fifth of the levels and it often mistook the change from one guest to another: 30 levels were 24% of the gap off on average, and mostly too high. The tests of the method as it's run here weren't blind: the calculation, and our rules for which values count, were refined after results on those cases had been seen, though nothing was fitted to them. With an earlier build of VASP, no larger supercell and the atoms held, a blind test missed our pass mark on 20 donors, whose depths were 0.13 eV from measured ones on average (59% of the mean depth)."}, "values": {"host_band_gap_eV": 1.02, "stable_charges": [1, -1], "transition_levels": [{"charges": "+1/-1", "above_valence_band_eV": 0.82, "below_conduction_band_eV": 0.2}]}}, "DD-RSH-CAM": {"method": {"name": "DD-RSH-CAM supercell at one k-point, with the atoms relaxed from where r²SCAN+rVV10 left them after a search in PBEsol, and corrected for its size, with r²SCAN+rVV10's changes of energy in a larger supercell of 100 atoms at four k-points", "program": "Our DFT code, after the semilocal runs in VASP 6.6.1, with our own scripts for the search, the relaxations and the size correction", "known_error": "As it's run here, against 31 measured levels of 4d and 5d metals on a site (21 in Si or Ge), this method was 0.17 eV off on average, or 13% of the gap (32% at worst), and mostly too high, where guessing mid-gap is 25% off. Any that it didn't find in the gap (6) count as at its edge. That passed our mark. It gave no value for 2 more. As it's run here, 20 levels of single donors were 0.15 eV from measured ones on average, or 50% of their mean depth, and mostly too deep. For impurities of all sorts it missed our pass mark in Ge, since it lacked over a fifth of the levels and it often mistook the change from one guest to another: 30 levels were 23% of the gap off on average, and mostly too high. The tests of the method as it's run here weren't blind: the calculation, and our rules for which values count, were refined after results on those cases had been seen, though nothing was fitted to them. With an earlier build of VASP, no larger supercell and the atoms held, a blind test missed our pass mark on 17 donors, whose depths were 0.19 eV from measured ones on average (79% of the mean depth)."}, "values": {"host_band_gap_eV": 0.94, "stable_charges": [1, -1], "transition_levels": [{"charges": "+1/-1", "above_valence_band_eV": 0.79, "below_conduction_band_eV": 0.15}]}}}, "agreement": "The functionals r²SCAN+rVV10, HSE06 and DD-RSH-CAM agree that this defect can turn positive (a donor level) or negative (an acceptor level), and that it is stable at a charge of +1 and −1. A level counts here however deep it is, and needn't dope the crystal. The one level that can be compared is (+1/−1): r²SCAN+rVV10, HSE06 and DD-RSH-CAM put it 75%, 80% and 84% of the way up their gaps, and differ by 9% of the gap. These results aren't independent: the hybrids start from r²SCAN+rVV10's structures and spins, or from each other's, and try no other charge, and r²SCAN+rVV10 takes HSE06's band edges.", "formation_energy_from_the_elements_in_mid_gap": {"about": "The guest comes from its element at 0 K, and any atom that it replaces returns to its own, so no compound limits their chemical potentials. The Fermi level is in the middle of HSE06's gap, and each method has its own lowest charge there. The elements have r²SCAN's structures and magnetic orders in each method, but for weak moments and moves worth under 0.05 eV, and any change that r²SCAN found in a larger supercell is added in each. Unless it's noted otherwise, the r²SCAN and rev-vdW-DF2 values are VASP's, shifted by our DFT code's difference from it on single points in r²SCAN. The HSE06 value comes from the same code and supercells as its levels, with no dispersion forces. The rev-vdW-DF2 value comes from single points in VASP on r²SCAN's structures and spins, at each charge within 0.5 eV of the lowest in r²SCAN. HSE06's and rev-vdW-DF2's formation energies haven't been checked against measurements. HSE06's value rests on elemental Hf, and a hybrid is poorly suited to a metal with partly filled d bands.", "r²SCAN+rVV10": {"program": "VASP, shifted towards our DFT code", "charge": 1, "energy_eV": -3.85}, "HSE06": {"program": "our DFT code", "charge": 1, "energy_eV": -4.05, "by_charge_with_fermi_level_at_valence_band_top_eV": {"+1": -4.56, "−1": -2.92}}, "rev-vdW-DF2": {"program": "VASP, shifted towards our DFT code", "charge": 1, "energy_eV": -3.26}, "agreement": {"on_the_sign": "they agree", "spread_eV": 0.79, "spread_as_percent_of_the_mean_size": 21}}, "explaining_quantities": {"about": "These are for the first supercell, and the charges that came out stable, except those whose energy is only an estimate. Each functional relaxes from the last one's structure, and stops once it's predicted to gain under 8 meV more (16 in r²SCAN, after its first step), so distances may be a few hundredths of an Å off its own minimum, or still the last one's. One k-point can split bonds that should be equal, by as much as 6% for a soft centre in a narrow gap, and so a splitting of that size doesn't show a real distortion. A guest's move off its site may be false too. Orbitals are Kohn–Sham ones at the supercell's one k-point, which misses the band edges, and count from that functional's own valence-band top with no correction for the cell's charge, so they aren't transition levels. The nearest atoms needn't all be bonded.", "host_band_edges_on_r²SCAN+rVV10's_structure_with_the_mean_potentials_aligned": {"r²SCAN+rVV10": {"valence_band_top_eV": 0.0, "conduction_band_bottom_eV": 0.74}, "HSE06": {"valence_band_top_eV": -0.15, "conduction_band_bottom_eV": 0.91}}, "host_static_permittivity_in_r²SCAN_principal_values": [13.2, 77.5, 100.7], "r²SCAN+rVV10": {"moments_and_shares": "within VASP's atomic spheres", "nearest_atoms_of_the_replaced_atom_Å": {"Se": [2.53, 2.61, 2.61, 2.76, 2.76, 2.83]}, "by_charge": {"+1": {"nearest_atoms_Å": {"Se": [2.61, 2.65, 2.65, 2.69, 2.71, 2.72]}, "guest_off_its_site_Å": 0.12, "largest_move_of_a_host_atom_Å": 0.23, "the_cell's_moment_μB": 0, "highest_filled_orbital": {"eV": -0.17, "percent_on_the_guest": 1}, "lowest_empty_orbital": {"eV": 1.01, "percent_on_the_guest": 2}}, "-1": {"nearest_atoms_Å": {"Se": [2.57, 2.6, 2.66, 2.7, 2.72, 2.75]}, "guest_off_its_site_Å": 0.12, "largest_move_of_a_host_atom_Å": 0.7, "the_cell's_moment_μB": 0, "highest_filled_orbital": {"eV": 0.15, "percent_on_the_guest": 4}, "lowest_empty_orbital": {"eV": 0.97, "percent_on_the_guest": 2}}}}, "HSE06": {"moments_and_shares": "Hirshfeld's and Voronoi's, in our DFT code", "nearest_atoms_of_the_replaced_atom_Å": {"Se": [2.51, 2.6, 2.6, 2.76, 2.76, 2.83]}, "by_charge": {"+1": {"nearest_atoms_Å": {"Se": [2.61, 2.66, 2.67, 2.68, 2.7, 2.72]}, "guest_off_its_site_Å": 0.13, "largest_move_of_a_host_atom_Å": 0.26, "the_cell's_moment_μB": 0, "highest_filled_orbital": {"eV": -0.19, "percent_on_the_guest": 1}, "lowest_empty_orbital": {"eV": 1.38, "percent_on_the_guest": 1}}, "-1": {"nearest_atoms_Å": {"Se": [2.59, 2.63, 2.64, 2.67, 2.71, 2.72]}, "guest_off_its_site_Å": 0.14, "largest_move_of_a_host_atom_Å": 0.72, "the_cell's_moment_μB": 0, "highest_filled_orbital": {"eV": 0.05, "percent_on_the_guest": 2}, "lowest_empty_orbital": {"eV": 1.34, "percent_on_the_guest": 1}}}}, "DD-RSH-CAM": {"moments_and_shares": "Hirshfeld's and Voronoi's, in our DFT code", "nearest_atoms_of_the_replaced_atom_Å": {"Se": [2.52, 2.6, 2.6, 2.76, 2.76, 2.82]}, "by_charge": {"+1": {"nearest_atoms_Å": {"Se": [2.62, 2.67, 2.67, 2.69, 2.71, 2.73]}, "guest_off_its_site_Å": 0.13, "largest_move_of_a_host_atom_Å": 0.26, "the_cell's_moment_μB": 0, "highest_filled_orbital": {"eV": -0.18, "percent_on_the_guest": 1}, "lowest_empty_orbital": {"eV": 1.28, "percent_on_the_guest": 1}}, "-1": {"nearest_atoms_Å": {"Se": [2.58, 2.61, 2.65, 2.69, 2.73, 2.74]}, "guest_off_its_site_Å": 0.13, "largest_move_of_a_host_atom_Å": 0.73, "the_cell's_moment_μB": 0, "highest_filled_orbital": {"eV": 0.09, "percent_on_the_guest": 3}, "lowest_empty_orbital": {"eV": 1.25, "percent_on_the_guest": 1}}}}}, "structure": {"host": {"relaxed_in": "r²SCAN+rVV10", "relaxed_by": "our DFT code", "cell": {"a": 13.681, "b": 3.733, "c": 9.505, "beta": 94.74}, "sites": [["As", "4i", 0.1153, 0, 0.4327], ["As", "4i", 0.2954, 0, 0.8623], ["Se", "4i", 0.131, 0, 0.966], ["Se", "4i", 0.2728, 0, 0.3345], ["Se", "4i", 0.4666, 0, 0.7111]], "starting_structure": "a measured one from the Crystallography Open Database"}, "defect_in_r²SCAN+rVV10": {"supercell_vectors_Å": [[-0.808, 0.0, 9.471], [6.841, -9.333, 0.016], [6.841, 9.333, 0.016]], "the_16_nearest_atoms_from_the_guest_by_charge_Å": {"+1": [["Se", -2.36, 0.03, 1.12], ["Se", 0.88, 1.88, 1.65], ["Se", 0.87, -1.87, 1.67], ["Se", 2.29, 0.02, -1.42], ["Se", -0.88, -1.86, -1.77], ["Se", -0.91, 1.86, -1.76], ["As", -1.44, 1.87, 2.67], ["As", 1.36, -1.91, -2.71], ["As", -1.47, -1.89, 2.68], ["As", 1.25, 1.99, -2.85], ["As", -0.06, -3.83, 0.08], ["As", -0.05, 3.84, 0.06], ["Se", -2.38, -3.71, 1.06], ["Se", -2.36, 3.73, 1.08], ["As", -2.24, 0.0, -4.05], ["Se", 2.38, -3.75, -1.36]], "-1": [["Se", -0.95, -1.79, -1.58], ["Se", -2.27, 0.06, 1.27], ["Se", 0.98, -1.84, 1.64], ["Se", 0.98, 1.9, 1.65], ["Se", -0.79, 1.91, -1.77], ["Se", 2.37, 0.02, -1.39], ["As", -1.35, 1.94, 2.66], ["As", -1.32, -1.86, 2.81], ["As", 0.0, -3.65, 0.0], ["As", 1.43, 1.98, -2.74], ["As", 1.67, -1.89, -2.96], ["As", 0.02, 3.91, 0.17], ["As", -1.94, 0.0, -3.92], ["Se", -2.26, 3.69, 1.11], ["Se", -2.27, -3.67, 1.18], ["Se", 2.48, -3.7, -1.39]]}}}, "notes": {"on all the methods": ["Charges from +1 to −1 were calculated, in a supercell of 50 atoms whose images lie 9.5 Å apart. There, at one mean-value k-point, away from Γ, VASP relaxed 57 defect structures with PBEsol, and then, with r²SCAN+rVV10, the best at each charge that the defect held. A relaxation stops, often at its first step in the second functional, once it is predicted to gain under 4 meV more in the first or 8 meV in the second (16 after its first step), and that gain is counted. One that runs out of steps may have up to 50 meV left. The size correction (after Kumagai and Oba) uses a static permittivity of 13 to 101 by axis. Of the structures in PBEsol, 16 began from random distortions on the reported site, at charges of +1 and −1, and five of these came to no usable end. Where PBEsol left other forms near the best there, the lowest few were relaxed in r²SCAN+rVV10 too. That stage, with its finds carried to nearby charges, lowered the first supercell's own state by 0.19 eV at −1. Since the first supercell's size can decide between close structures, two more of them, at a charge of −1, were relaxed in r²SCAN+rVV10 in a larger one too. For the charge −1 such a structure lies 0.14 eV (13% of HSE06's gap) below the earlier choice there, and about level with it in the first supercell. It takes that one's place in both cells. A structure that was replaced didn't go on to the hybrids, in which it could be the lower. Each of two sites of As had its own search through the charges. The numbers here are for the site As2, on which the defect costs least in r²SCAN+rVV10, to within 0.05 eV, at a charge of −1.", "The levels on the other site are only for information, and are from r²SCAN+rVV10's energies in the first supercell, counted from HSE06's valence-band top. On As1 it costs 0.87 eV more in mid-gap, and has (+1/−1) at 0.77 eV.", "Only the nearest neighbours are listed, so longer bonds may be left out.", "An element's sites are numbered in the order in which the structure lists them.", "Every value leaves out spin–orbit coupling, which in r²SCAN+rVV10 hardly changes the host's gap. It is strong in the 5d shell of Hf, so any level or spin that involves that shell is less sure.", "The host was relaxed with its symmetry kept. On a coarser k-mesh that both codes took, VASP's gap with the supercell's PAW files differs from our DFT code's in HSE06 by −0.013 eV (−1.2%), and in DD-RSH-CAM by +0.009 eV (+0.9%).", "DD-RSH-CAM's share of exact exchange comes from the electronic permittivity in r²SCAN, and wasn't made self-consistent. Fitted to the screening in the random-phase approximation on r²SCAN's bands, its inverse range is 1.22 Å⁻¹.", "The search can still miss a lower structure. In 91 settled defects of a random sample, twelve further random starting structures at each charge that they held lowered the least energy at some Fermi level by over 0.1 eV in 11, in r²SCAN's first supercell. The median of those falls was 0.4 eV (17% of the gap), and the largest 1.9 eV. Counting unstable charges too, 27 of 424 states fell by over 0.1 eV. This record's values include no such further random structures.", "At a charge of −1, the stage with random starts replaced the search's earlier state, for a gain of under 0.5 eV. That earlier state may not have gone on to any larger supercell or hybrid, where it could be the lower. ", "To scale any error here, 0.1 eV is 9.4% of this crystal's gap in HSE06. The tests and other runs of ours that the methods' notes cite mostly used earlier builds of the programs."], "on r²SCAN+rVV10": ["Aligned by the mean electrostatic potential, HSE06's valence-band top lies 0.15 eV below r²SCAN+rVV10's, and its conduction-band bottom 0.17 eV above r²SCAN+rVV10's, whose gap is 0.74 eV with the supercell's settings. Unless it is said below, a deep level stays put while those edges move, so its depth changes by that edge's shift.", "With r²SCAN+rVV10, VASP also relaxed the states that are stable or nearly so in a larger supercell, of 100 atoms whose images lie 13.7 Å apart, and corrected them likewise. That changed their energies by +0.19 eV at +1 and +0.10 eV at −1. In that cell they and the perfect crystal were last relaxed with four k-points in place of one, which by itself changed their energies by up to 0.04 eV. The results include those changes, while the structures are the first cell's. Any other charge takes the change of the nearest one that was repeated, or of that one's earlier structure where the larger cell chose another. Counting from the valence-band top, and with the structures that the larger cell chose, the first cell alone gave (+1/−1) at 0.84 eV. A still larger cell might move the formation energy by up to as much again, either way.", "The level (+1/−1) takes more than one electron at once (negative U), and there the charge 0 lies 0.26 eV higher by a hydrogen-like estimate.", "At a charge of +1, it has 6 Se at 2.61 to 2.72 Å, where As had 6 Se at 2.53 to 2.85 Å. At a charge of −1, it has 6 Se at 2.57 to 2.75 Å, where As had 6 Se at 2.53 to 2.85 Å, and one As atom has moved 0.7 Å towards the defect's site.", "Where Hf has a partly filled d or f shell, its levels are less sure, since r²SCAN misplaces such a shell.", "With the Fermi level less than 0.15 eV above the valence-band top its energy is below zero, so it would form until it had pushed the Fermi level back.", "The chemical potentials rest on energies at 0 K in r²SCAN+rVV10, by our DFT code, of the elements, the host and any competing phases, each relaxed within its symmetry and searched for lower magnetic states in small cells. Those phases were picked from lists of known and predicted crystals by earlier calculations and learned potentials' estimates, so one may have been missed. Unmeasured cells that seem to be only the host with a little of the guest weren't counted.", "By these energies, which may misrank them, this crystal lies at least 14 meV per atom above another form of its formula. Competing phases that are at least four fifths that formula were raised by as much for that part of their atoms, or that difference would count many times over."], "on HSE06": ["Our DFT code then relaxed the perfect cell and two of the defect's structures in HSE06, on the same lattice but without dispersion forces. The perfect cell's atoms moved by up to 0.03 Å, which gained 0.09 eV, and the defect's structures were given the same moves beforehand. The valence-band top and the gap of 1.02 eV are HSE06's by our DFT code for the crystal's own cell, whose atoms were relaxed likewise, but on a k-mesh and with its symmetry kept. That narrowed the gap by 0.04 eV.", "At each structure's end our DFT code searched for a lower electronic state, with the net spin free. The atoms were held in that search, so it can miss a state that is lower only once they have moved. For the states that count it found none more than 0.03 eV lower.", "With r²SCAN+rVV10, VASP also relaxed the states that are stable or nearly so in a larger supercell, of 100 atoms whose images lie 13.7 Å apart, and corrected them likewise. That changed their energies by +0.19 eV at +1 and +0.10 eV at −1. In that cell they and the perfect crystal were last relaxed with four k-points in place of one, which by itself changed their energies by up to 0.04 eV. HSE06 wasn't run in that cell, and its energies at those charges are given the same changes. Any other charge takes the change of the nearest one that was repeated, or of that one's earlier structure where the larger cell chose another.", "As the Fermi level rises through the gap, the defect's charge goes from +1 to −1. (+1/−1) lies 0.82 eV above the valence-band top and 0.20 eV below the conduction-band bottom. It takes more than one electron at once (negative U), and there the charge 0 lies 0.20 eV higher by a hydrogen-like estimate.", "Counting from the valence-band top, the study from r²SCAN+rVV10's energies, in HSE06's gap of 1.06 eV on r²SCAN's structure, has (+1/−1) at 0.80 eV.", "At a charge of +1, it has 6 Se at 2.61 to 2.72 Å, where As had 6 Se at 2.51 to 2.85 Å. At a charge of −1, it has 6 Se at 2.59 to 2.72 Å, where As had 6 Se at 2.51 to 2.85 Å, and one As atom has moved 0.7 Å towards the defect's site.", "The defect's own relaxation in HSE06 gained 0.02 eV at +1 and 0.08 eV at −1.", "Where Hf has a partly filled d or f shell, its levels are less sure, since its starting structures and spins come from semilocal functionals, and a hybrid too can misplace such a shell."], "on DD-RSH-CAM": ["Our DFT code then relaxed the perfect cell and two of the defect's structures in DD-RSH-CAM, on the same lattice but without dispersion forces. The perfect cell's atoms moved by up to 0.02 Å, which gained 0.05 eV, and the defect's structures were given the same moves beforehand. The valence-band top and the gap of 0.94 eV are DD-RSH-CAM's by our DFT code for the crystal's own cell, whose atoms were relaxed likewise, but on a k-mesh and with its symmetry kept. That narrowed the gap by 0.02 eV. DD-RSH-CAM's share of exact exchange falls from 100% at short range to 6% at long range, which is the inverse of the crystal's electronic permittivity, and is half way between at 0.4 Å.", "At each structure's end our DFT code searched for a lower electronic state, with the net spin free. The atoms were held in that search, so it can miss a state that is lower only once they have moved. For the states that count it found none more than 0.03 eV lower.", "With r²SCAN+rVV10, VASP also relaxed the states that are stable or nearly so in a larger supercell, of 100 atoms whose images lie 13.7 Å apart, and corrected them likewise. That changed their energies by +0.19 eV at +1 and +0.10 eV at −1. In that cell they and the perfect crystal were last relaxed with four k-points in place of one, which by itself changed their energies by up to 0.04 eV. DD-RSH-CAM wasn't run in that cell, and its energies at those charges are given the same changes. Any other charge takes the change of the nearest one that was repeated, or of that one's earlier structure where the larger cell chose another.", "As the Fermi level rises through the gap, the defect's charge goes from +1 to −1. (+1/−1) lies 0.79 eV above the valence-band top and 0.15 eV below the conduction-band bottom. It takes more than one electron at once (negative U), and there the charge 0 lies 0.15 eV higher by a hydrogen-like estimate.", "Counting from the valence-band top, the study from r²SCAN+rVV10's energies, in HSE06's gap of 1.1 eV, has (+1/−1) at 0.80 eV. That puts (+1/−1) 0.26 eV below HSE06's conduction-band bottom.", "At a charge of +1, it has 6 Se at 2.62 to 2.73 Å, where As had 6 Se at 2.52 to 2.84 Å. At a charge of −1, it has 6 Se at 2.58 to 2.74 Å, where As had 6 Se at 2.52 to 2.84 Å, and one As atom has moved 0.7 Å towards the defect's site.", "The defect's own relaxation in DD-RSH-CAM gained 0.02 eV at +1 and 0.04 eV at −1.", "Where Hf has a partly filled d or f shell, its levels are less sure, since its starting structures and spins come from semilocal functionals, and a hybrid too can misplace such a shell."]}, "run_times": ["HSE06 single point, with a search for lower states, in our DFT code (50 atoms): 231 s on 8 vCPUs (AMD EPYC).", "HSE06 relaxation, with a search for lower states, in our DFT code, 3 runs (50 atoms): 121 to 591 s each on 8 vCPUs (AMD EPYC, Intel Xeon).", "HSE06 band edges of the host in our DFT code (10 atoms): 22 s on 16 vCPUs (AMD EPYC).", "HSE06 relaxation of the host's own cell in our DFT code (10 atoms): 69 s on 8 vCPUs (AMD EPYC).", "HSE06 band edges of the host in our DFT code (10 atoms): 39 s on 8 vCPUs (AMD EPYC).", "DD-RSH-CAM single point, with a search for lower states, in our DFT code (50 atoms): 186 s on 8 vCPUs (AMD EPYC).", "DD-RSH-CAM relaxation, with a search for lower states, in our DFT code, 3 runs (50 atoms): 165 to 625 s each on 8 vCPUs (AMD EPYC, Intel Xeon).", "DD-RSH-CAM band edges of the host in our DFT code (10 atoms): 30 s on 16 vCPUs (AMD EPYC).", "DD-RSH-CAM relaxation of the host's own cell in our DFT code (10 atoms): 66 s on 8 vCPUs (AMD EPYC).", "DD-RSH-CAM band edges of the host in our DFT code (10 atoms): 181 s on 8 vCPUs (Intel Xeon).", "HSE06 single point of a reference in our DFT code, 2 runs (2 atoms): 21 to 28 s each on 8 vCPUs (AMD EPYC).", "r²SCAN+rVV10 single point, with a search for lower states, in our DFT code, 3 runs (50 atoms): 43 to 105 s each on 8 vCPUs (AMD EPYC, Intel Xeon).", "r²SCAN+rVV10 single point of a reference in our DFT code, 2 runs (2 atoms): 7 s each on 8 vCPUs (AMD EPYC, Intel Xeon)."]}